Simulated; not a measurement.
{"formula": "Rb4Sc3USe8", "space_group": "R-3m", "property": "Bader charges", "method": {"name": "r²SCAN+rVV10, with Bader's analysis of the density", "program": "our DFT code", "known_error": "In our tests on over 100 crystals, our DFT code's and VASP's mean charges of an element differed by 0.01 e in the median, and by about 0.3 e at most, in perchlorates, where our DFT code's match a calculation with all the electrons."}, "notes": ["A Bader charge is not an oxidation state: in a salt it's usually smaller, and in an alloy it also counts how the atoms share the space.", "Our own script averages the atoms' charges, and gives any maximum of the density on a bond between two like atoms of a non-metal or metalloid to those atoms.", "Electrons between the atoms, as in an electride, count as an atom's unless the density has a maximum there.", "The values leave out spin–orbit coupling.", "The remaining notes are on the crystal's structure and ground state.", "A partly filled 5f shell has several states in r²SCAN, and a calculation can end in one that is up to 0.1 eV per atom above the lowest, with another gap and another ranking of the magnetic orders.", "The ground state's moments on uranium are the spins alone, without the orbital moments that spin–orbit coupling brings. The real moments on uranium, and their order, may be quite different, or they may vanish.", "r²SCAN puts the filled 5f levels of uranium too high and the empty ones too low, which can close a gap, and then makes its magnetic order unreliable.", "r²SCAN+rVV10 can give a metal moments that are too large, or that the real one lacks, and can choose the wrong order."], "caution": "The crystal's structure or ground state is in some doubt; see the notes after the results.", "values": {"mean_charges_e": {"Rb": 0.78, "Sc": 1.81, "U": 1.87, "Se": -1.3}, "mean_basin_volumes_Å3": {"Rb": 27.5, "Sc": 11.3, "U": 21.7, "Se": 36.0}}, "structure": {"cell": {"a": 8.152, "c": 23.631}, "sites": [["Rb", "3a", 0, 0, 0], ["Rb", "9e", 0.5, 0, 0], ["Sc", "9d", 0.5, 0, 0.5], ["U", "3b", 0, 0, 0.5], ["Se", "6c", 0, 0, 0.2289], ["Se", "18h", 0.1591, 0.8409, 0.1024]], "relaxed_in": "r²SCAN+rVV10", "starting_structure": "a calculated one from the Alexandria database"}, "ground_state": {"method": "r²SCAN+rVV10", "program": "our DFT code", "energy_above_hull_meV_per_atom": 17, "magnetic_order": "ferromagnetic", "kind_of_order_is_decided_in_this_method": false}, "notes_on_the_results": {"notes": ["The remaining notes are on the crystal's structure and ground state.", "The magnetic order is undecided, since the lowest states are too close to rank with confidence.", "The ground state's bands, in r²SCAN+rVV10, touch or overlap only slightly, and that functional can close a real gap.", "Spin–orbit coupling takes the ground state's density of states at the Fermi level from 0.07 to 0.21 per eV per atom."]}, "run_times": {"this_property": ["Our DFT code, r²SCAN+rVV10 single point with Bader charges (16 atoms, 8×8×8 k-mesh, spin-polarised): 2.1 min on 16 vCPUs (Intel Xeon)."]}}